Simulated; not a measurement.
{"formula": "(NH4)2MoS4", "space_group": "Pnma", "property": "effective masses", "method": {"name": "r²SCAN+rVV10 without spin–orbit coupling or phonons, as the bare bands' conductivity masses, averaged over each edge's carriers at 300 K", "program": "The DFT code and BoltzTraP2 26.3.1", "known_error": "We have no test on crystals of molecules, whose masses depend strongly on the functional, and whose real carriers often hop as small polarons."}, "notes": ["A carrier's mass is the harmonic mean over directions.", "The distance to the next band is the least at one k-point, among the states within 0.1 eV of the edge."], "caution": "The crystal's structure or ground state is in some doubt; see the notes after the results.", "structure": {"cell": {"a": 9.54, "b": 6.984, "c": 12.017}, "sites": [["N", "4c", 0.0595, 0.25, 0.1563], ["N", "4c", 0.3283, 0.25, 0.8865], ["H", "4c", -0.0081, 0.25, 0.2222], ["H", "4c", 0.2235, 0.25, 0.8672], ["H", "4c", 0.3866, 0.25, 0.8143], ["H", "4c", 0.5034, 0.25, 0.417], ["H", "8d", 0.1227, 0.1308, 0.1593], ["H", "8d", 0.1485, 0.6301, 0.4326], ["Mo", "4c", 0.2411, 0.25, 0.5684], ["S", "4c", 0.2216, 0.25, 0.3885], ["S", "4c", 0.465, 0.25, 0.6166], ["S", "8d", 0.1383, 0.5036, 0.6359]], "relaxed_in": "r²SCAN+rVV10", "starting_structure": "a measured one from the Crystallography Open Database"}, "values": {"electron_mass_mₑ": 1.2, "electron_masses_by_direction_mₑ": {"along b": 0.75, "along c": 1.6, "along a": 1.7}, "electron_density_of_states_mass_mₑ": 1.2, "effective_density_of_conduction_states_at_300_K_per_cm3": 3.3e+19, "conduction_bottom_at": "Γ", "distance_to_the_next_conduction_band_eV": 0.15, "hole_mass_mₑ": 2.0, "hole_masses_by_direction_mₑ": {"along b": 1.1, "along c": 2.3, "along a": 10}, "hole_density_of_states_mass_mₑ": 3.2, "effective_density_of_valence_states_at_300_K_per_cm3": 1.4e+20, "valence_top_at": "Γ", "distance_to_the_next_valence_band_eV": 0.0}, "ground_state": {"method": "r²SCAN+rVV10", "program": "dft", "energy_above_hull_meV_per_atom": 22, "magnetic_order": "none"}, "notes_on_the_results": {"notes": ["The remaining notes are on the crystal's structure and ground state.", "In our tests on crystals of molecules, so narrow a gap in r²SCAN+rVV10 was typically 25 to 40% narrower than HSE06's."]}, "run_times": {"this_property": ["r²SCAN+rVV10 single point with band energies, 6 runs (60 atoms, 12 k-points): from 18 s (bands at 20 k-points) to 82 s (bands at 320 k-points) on 16 vCPUs (Intel Xeon), summing to 5.3 min.", "BoltzTraP2, band interpolation and Boltzmann transport (60 atoms, 14 bands, 242 irreducible k-points): 8 s on 4 vCPUs (AMD EPYC).", "Together these used 85 vCPU-minutes."]}}